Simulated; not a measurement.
{"formula": "MgTa2O6", "space_group": "P4_2/mnm", "property": "relaxed structure and ground state", "method": {"name": "LDA", "program": "dft", "in_general": "The crystal is relaxed with density functional theory in a plane-wave PAW code, using LDA, the local density approximation, with spin. DFT starts from a learned potential's guess (PET-MAD or PET-OMat) where that lies near the starting structure, and from the starting structure too where the guess goes far. A few collinear magnetic orders are tried wherever a moment survives, and the relaxation keeps the starting symmetry unless such an order lowers it. All this is at 0 K, for perfectly ordered crystals, without zero-point energy, spin–orbit coupling, a Hubbard U or long-range dispersion forces.", "caveats": ["Its PAW files were made for PBE, and in tests two programs' LDA formation energies typically differed by 0.01 eV per atom, and by 0.02 in oxides."]}, "structure": {"cell": {"a": 4.683, "c": 9.103}, "sites": [["Mg", "2a", 0, 0, 0], ["Ta", "4e", 0, 0, 0.3323], ["O", "4f", 0.3093, 0.3093, 0], ["O", "8j", 0.2979, 0.2979, 0.3251]], "relaxed_in": "LDA", "starting_structure": "a measured one from the Crystallography Open Database", "before_relaxation": {"space_group": "P4_2/mnm", "cell": {"a": 4.719, "c": 9.2}, "sites": [["Mg", "2a", 0, 0, 0], ["Ta", "4e", 0, 0, 0.3319], ["O", "4f", 0.308, 0.308, 0], ["O", "8j", 0.297, 0.297, 0.323]]}}, "values": {"volume_Å3_per_atom": 11.09, "density_g_per_cm3": 8.02, "formation_energy_eV_per_atom": -3.2, "band_gap_eV": 2.94, "least_direct_gap_eV": 3.02, "magnetic_order": "none"}, "measured": ["Measured at an unlisted temperature: a = 4.719 Å and c = 9.200 Å (Journal of Solid State Chemistry 142, 263, 1999; COD 2002433). The relaxed volume is 2.6% smaller. In the measured cell, the relaxed fractional coordinates put every atom within 0.02 Å of its measured place."], "notes_on_the_results": {"notes": ["Relaxed MgTa₂O₆: space group P4_2/mnm, 18 atoms in the primitive cell, 11.09 Å³ per atom, 8.02 g/cm³", "Neighbours: Mg has 6 O (2 at 2.05 and 4 at 2.08 Å) [MgO₆ octahedron, angles 80 to 100°]. Ta has 6 O (2 at 1.96, 2 at 1.97 and 2 at 1.98 Å) [TaO₆ octahedron, angles 79 to 97°]. O1 has 2 Ta at 1.98 Å and 1 Mg at 2.05 Å. O2 has 2 Ta at 1.96 and 1.97 Å and 1 Mg at 2.08 Å. The shortest Mg–Ta distance is 3.02 Å and Ta–Ta 3.05 Å.", "Formation energy: −3.200 eV per atom, from hcp Mg (space group P6_3/mmc), bcc Ta (space group Im-3m) and O₂ molecules.", "Magnetism: no moments survive from a start with parallel spins.", "Band gap (LDA): 2.94 eV, indirect, from Γ to a point near k = (0.24, 0, 0). The least direct gap is 3.02 eV, at Γ. Here k is in the reciprocal axes of the conventional cell."]}, "run_times": {"this_calculation": ["LDA single point, 2 runs (18 atoms): 9 s (192 k-points) and 11 s (75 k-points, spin-polarised) on 4 vCPUs (AMD EPYC).", "LDA relaxation (18 atoms, 75 k-points, 6 steps): 11 s on 4 vCPUs (AMD EPYC).", "LDA single point with band energies, 2 runs (18 atoms, 75 k-points): 8 s (bands at 16 k-points) and 11 s (bands at 59 k-points) on 4 vCPUs (AMD EPYC).", "Together these used 3.3 vCPU-minutes."]}}